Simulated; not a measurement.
{"formula": "YNi2Ga3", "space_group": "P6/mmm", "property": "optical response and colour of a metal", "method": {"name": "r²SCAN", "program": "dft", "known_error": "In our tests on 21 metals, its reflectance near 633 nm missed the measured one by 4 percentage points in the median, but by 19 to 28 in copper, TiN and AuAl₂, and in an earlier test by 38 in VN."}, "notes": ["The spectrum is that of independent particles, without local fields or spin–orbit coupling. The free electrons' damping isn't calculated, but taken as 0.1 eV. The transitions between bands are smeared by 0.1 eV, and their lifetimes, which would smooth peaks and dips, are left out.", "A reflectance is a flat surface's at normal incidence, and the colour is that of its mirror reflection in daylight. They and ε are means over polarisations. The film is free-standing and has that mean ε, and the sunlight is AM1.5G. The sphere is far smaller than the wavelength, and a value for a range is a mean over photon energy. The dip is the lowest clear local minimum from 390 to 750 nm, and its place is only rough.", "The lowest plasmon is taken as the first energy at which ε₁ rises through zero with an ε₂ under 2, or under 5 if that zero is sharp. The strongest peak of energy loss can lie far higher. Over 8 eV ε₁ often grazes zero, so the plasmon can be many eV wide, and another zero could have counted. Its energy hasn't been tested against measurement."], "caution": "The crystal's structure or ground state is in some doubt; see the notes after the results.", "values": {"unscreened_plasma_energy_of_free_electrons_eV": 3.14, "least_unscreened_plasma_energy_over_polarisations_eV": 2.32, "polarisation_of_plasmon_and_onset": "along c", "lowest_plasmon_eV": 15.4, "interband_onset_eV": null, "reflectance_percent": {"450 nm": 45, "550 nm": 56, "633 nm": 60, "650 nm": 60}, "permittivity_at_633_nm": {"ε1": -5.3, "ε2": 18}, "dip_in_reflectance": {"wavelength_nm": 470, "reflectance_percent": 45}, "interband_ε2": {"0.5 eV": 73, "0.75 eV": 62, "1 eV": 42, "1.25 eV": 37, "1.5 eV": 31, "2 eV": 17, "3 eV": 14, "5 eV": 8.3}, "plasmonic_quality_−ε1/ε2_at_633_nm": 0.29, "colour_CIELAB": {"L*": 79, "a*": 1, "b*": 10, "C*": 10}, "sunlight_absorbed_by_an_opaque_piece_percent": 40, "daylight_through_a_10_nm_film_percent": 29, "width_of_hyperbolic_range_eV": 0.0, "absorption_of_a_small_sphere_in_water_um2_per_um3": {"400 to 700 nm": 17, "700 to 1350 nm": 4.5}, "mean_interband_ε2_from_800_to_2500_nm": 48}, "structure": {"cell": {"a": 9.304, "c": 3.771}, "sites": [["Y", "1a", 0, 0, 0], ["Y", "2d", "1/3", "2/3", 0.5], ["Ni", "6k", 0.2878, 0, 0.5], ["Ga", "3f", 0.5, 0, 0], ["Ga", "6l", 0.1839, 0.3678, 0]], "relaxed_in": "r²SCAN", "starting_structure": "a calculated one from the Materials Project"}, "ground_state": {"method": "r²SCAN", "program": "dft", "energy_above_hull_meV_per_atom": 110, "magnetic_order": "none"}, "notes_on_the_results": {"notes": ["The free electrons' plasma energy is 3.14 eV (2.3 across c and 4.3 along c). The plasmon is given for light polarised along c, where the crystal conducts best. With the transitions between bands, the lowest plasmon lies at 15.40 eV, where that polarisation's ε₁ rises through zero and ε₂, with the free electrons' part, is 0.48.", "For light polarised along c, the ε₂ of the transitions between bands is already over 1 at 0.3 eV, the lowest energy that is looked at, so no onset is given. A clear window, in which it stays under 1 just above the plasmon, is looked for only where the plasmon lies under 5 eV.", "At 633 nm, by axis, ε is −0.76 + 19i across c and −14 + 16i along c. Depending on the polarisation, it reflects 54% across c and 71% along c, a contrast of 17 points.", "The absorption of a small sphere of it in water has no strong, clear peak between 0.5 and 5 eV, but rises to 63 μm² per μm³ by 5 eV. The sphere's plasmon needs ε₁ near −3.5 and a small ε₂.", "From 2.43 eV to 3.42 eV, ε₁ is negative for one polarisation and positive for another, and that is the widest of several such stretches. But to count as hyperbolic it has to be larger in size than ε₂ in both, and no such range is 0.05 eV wide. Within that stretch it comes nearest at 2.62 eV, where ε is 2.4 + 13i across c and −2.2 + 11i along c.", "The remaining notes are on the crystal's structure and ground state.", "Another structure of this formula, one from OQMD in space group P6/mmm too but with its atoms arranged differently, lies 101 meV per atom below the crystal."]}, "run_times": {"this_property": ["r²SCAN single point with independent-particle optics (18 atoms, 300 k-points, 262 bands, k·p interpolation between the k-points): 3.7 min on 4 vCPUs (Intel Xeon)."]}}